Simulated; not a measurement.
{"formula": "Nb2Ru3Ge2", "space_group": "R3m", "property": "Mössbauer parameters", "of": {"nucleus": "99Ru"}, "method": {"name": "r²SCAN", "program": "dft", "known_error": "In our tests its isomer shifts missed 11 measured ones by 0.06 mm/s on average, of a range of 1.9."}, "notes": ["The parameters are for atoms at rest. Velocities are for the γ ray of 89.4 keV. The coupling is eQVzz, for the excited level's tabulated quadrupole moment Q of +231 mb (Stone, IAEA, INDC(NDS)-0833, 2021). A site's number counts its element's sites in the structure's order.", "The isomer shift is against Ru metal, from the density at the nucleus by a straight line that is fitted to the measured shifts of 11 sites. Four of those are complex ions, which we calculated in salts of our own choice. We haven't compared this nucleus's calculated couplings with measured ones.", "The remaining notes are on the crystal's structure and ground state.", "In an intermetallic compound, boride, carbide or silicide of a transition metal, the gap in r²SCAN can be too wide as well as too narrow."], "values": {"sites": {"Ru1": {"isomer_shift_mm_per_s": -0.23, "quadrupole_coupling_mm_per_s": 0.22, "Vzz_1e21_V_per_m2": 2.89, "asymmetry": 0, "Vzz_axis": "along c (along its bonds to Ge and Nb)"}, "Ru2": {"isomer_shift_mm_per_s": -0.26, "quadrupole_coupling_mm_per_s": -0.06, "Vzz_1e21_V_per_m2": -0.72, "asymmetry": 0, "Vzz_axis": "along c (along its bonds to Ge and Nb)"}, "Ru3": {"isomer_shift_mm_per_s": -0.48, "quadrupole_coupling_mm_per_s": -0.12, "Vzz_1e21_V_per_m2": -1.5, "asymmetry": 0, "Vzz_axis": "along c (along its bonds to Ge and Nb)"}}, "mean_isomer_shift_mm_per_s": -0.32}, "structure": {"cell": {"a": 4.29, "c": 20.887}, "sites": [["Nb", "3a", 0, 0, 0], ["Nb", "3a", 0, 0, 0.4899], ["Ru", "3a", 0, 0, 0.1223], ["Ru", "3a", 0, 0, 0.6185], ["Ru", "3a", 0, 0, 0.8713], ["Ge", "3a", 0, 0, 0.2527], ["Ge", "3a", 0, 0, 0.7411]], "relaxed_in": "r²SCAN", "starting_structure": "a calculated one from the Open Quantum Materials Database"}, "ground_state": {"method": "r²SCAN", "program": "dft", "energy_above_hull_meV_per_atom": 0, "magnetic_order": "none"}, "notes_on_the_results": {"notes": ["By Löwdin's projections, Ru1's d orbitals hold 7.42 electrons, and dxy + dx²−y² − (dxz + dyz)/2 − dz² is +0.06, with z along the axis of Vzz; Ru2's d orbitals hold 7.43 electrons, and dxy + dx²−y² − (dxz + dyz)/2 − dz² is 0.00, with z along the axis of Vzz; Ru3's d orbitals hold 7.42 electrons, and dxy + dx²−y² − (dxz + dyz)/2 − dz² is −0.05, with z along the axis of Vzz. These counts move charge from anions to cations, so they compare only between sites with like neighbours, and to about 0.03 electron. A positive imbalance makes Vzz more positive, but uneven p orbitals, which aren't counted, often outweigh it."]}, "run_times": {"this_property": ["r²SCAN single point with electric field gradients (7 atoms, 392 k-points): 15 s on 4 vCPUs (AMD EPYC).", "r²SCAN single point (7 atoms, 392 k-points): 19 s on 4 vCPUs (AMD EPYC).", "Together these used 2.3 vCPU-minutes."]}}